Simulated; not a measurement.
{"formula": "BaCN2", "space_group": "Pnma", "property": "orbital make-up of the electronic states", "method": {"name": "r²SCAN, with Löwdin's projections of the states", "program": "our DFT code", "known_error": "In our tests on 61 crystals, our DFT code and VASP agreed within 0.05 eV on a centre and 1 point on a share nine times in ten, but another choice of orbitals often changes a share by 10 to 60% of itself, and typically moves a centre by 0.1 eV, or by 0.3 for an early metal's d and 0.7 for a metal's p."}, "notes": ["Our DFT code projects the states on free atoms' orbitals, made orthogonal by Löwdin's method, and our own script averages over energy, so counts and shares are approximate.", "A shell's centre is the mean energy of the middle 80% of its filled states, over all its element's atoms, and its marks are the means around their 10% and 90% points. Its count includes its share of the bonds, so a formally empty shell has one too.", "What a shell has below the lowest energy that is counted, as in the 2s bands of N, O and F, is left out, so its count can be short.", "Energies are from the valence-band top, and states are counted down to −12 eV, or −17 for Ba 5p. A shell may have gaps between its marks, so its centre is a mean and needn't be a level. Weight in a distant band can pull a mark far out, and the centre too.", "The shares of the highest filled and the lowest empty state are means over any states that are degenerate with them. Those within 0.3 eV can differ, since a flatter band nearby can outweigh that state.", "The empty d shell of Ba is projected on for the shares, and not for the counts.", "The d shell of Ba is wide enough to take in part of the neighbours' states, so its weight in the filled states can be too high.", "These states are calculated without spin–orbit coupling, which would split Ba 5p.", "The remaining notes are on the crystal's structure and ground state.", "The gap in r²SCAN is typically 20 to 30% too narrow, by our tests."], "caution": "Some of these results are doubtful; see the notes after them.", "values": {"filled_shells": {"Ba 5p": {"electrons_per_atom": 6.0, "centre_eV": -11.47, "lower_mark_eV": -11.7, "upper_mark_eV": -10.4}, "C 2p": {"electrons_per_atom": 2.0, "centre_eV": -4.39, "lower_mark_eV": -4.8, "upper_mark_eV": -4.1}, "N 2p": {"electrons_per_atom": 4.2, "centre_eV": -2.65, "lower_mark_eV": -5.3, "upper_mark_eV": -0.3}}, "shares_within_0.3_eV_of_the_valence_band_top_percent": {"N 2p": 92, "Ba 5d": 3, "the rest": 4}, "shares_within_0.3_eV_of_the_conduction_band_bottom_percent": {"Ba 5d": 27, "N 2p": 2, "C 2p": 2, "the rest": 69}, "shares_of_the_highest_filled_state_percent": {"N 2p": 96, "the rest": 4}, "shares_of_the_lowest_empty_state_percent": {"Ba 5d": 19, "N 2p": 2, "C 2p": 1, "the rest": 78}}, "structure": {"cell": {"a": 12.563, "b": 4.317, "c": 5.809}, "sites": [["Ba", "4c", 0.1321, 0.25, 0.1549], ["C", "4c", 0.3771, 0.25, 0.1527], ["N", "4c", 0.3419, 0.25, 0.9547], ["N", "4c", 0.4082, 0.25, 0.3538]], "relaxed_in": "r²SCAN", "starting_structure": "a calculated one from the Alexandria database"}, "ground_state": {"method": "r²SCAN", "program": "our DFT code", "energy_above_hull_meV_per_atom": 0, "magnetic_order": "none"}, "notes_on_the_results": {"notes": ["The highest energy at which Ba 5p holds most of the states is −11.22 eV, and the next band begins 5.55 eV above that.", "The rest of the states lies in shells that aren't named, such as most elements' outer s, or in no orbital, as between the atoms. At the conduction-band bottom it is so large that the named shells are a poor description. Most metals' empty p shells aren't projected on, so their neighbours' counts and shares take in part of that weight."]}, "run_times": {"this_property": ["Our DFT code, r²SCAN single point with density of states, 2 runs (16 atoms, 90 k-points, 650-point k-mesh for the density of states): 19 to 25 s each on 16 vCPUs (AMD EPYC).", "Of these, the runs added for the analysis of the shells (methods run: r²SCAN) used 5.1 vCPU-minutes.", "Of these, the runs added for the analysis of the band edges (methods run: r²SCAN) used 6.7 vCPU-minutes.", "A calculation may also rest on runs that weren't added for it."]}}